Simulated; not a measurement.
{"formula": "Rb2YUSe4", "space_group": "P2/m", "property": "refractive index and optical absorption", "method": {"name": "r²SCAN+rVV10 by independent particles, moved to HSE06's gap, without excitons, local fields, phonons or spin–orbit coupling", "program": "dft", "known_error": "In our test on PbTe, whose gap spin–orbit coupling nearly closes, this method falsely made it a solar cell of 28% efficiency."}, "notes": ["Spin–orbit coupling, which is left out, splits a partly filled f shell, and may change the gap and this spectrum markedly.", "The onsets share the error of HSE06's gap. We have no test on such magnets, and in our tests on four magnetic dioxides of actinides HSE06 missed the measured gap by 0.3 eV on average.", "The remaining notes are on the crystal's structure and ground state.", "A partly filled 5f shell has several states in r²SCAN, and a calculation can end in one that is up to 0.1 eV per atom above the lowest, with another gap and another ranking of the magnetic orders.", "The ground state's moments on uranium are the spins alone, without the orbital moments that spin–orbit coupling brings. The real moments on uranium, and their order, may be quite different, or they may vanish.", "r²SCAN puts the filled 5f levels of uranium too high and the empty ones too low, so the real gap may be much wider than r²SCAN's.", "With spin–orbit coupling a gap in r²SCAN+rVV10 is usually too narrow, so it needn't be nearer the real one than the gap without.", "r²SCAN+rVV10 can choose the wrong magnetic order, or give one to a crystal that really has none."], "caution": "Some of these results are doubtful; see the notes after them.", "values": {"refractive_index_at_long_wavelengths": 2.53, "electronic_permittivity": 6.41, "refractive_index_at_589_nm": 2.03, "refractive_index_at_589_nm_by_polarisation": {"along b": 1.88, "at 4° from a": 1.98, "nearly perpendicular to the ab plane": 2.25}, "birefringence_at_long_wavelengths": 0.474, "birefringence_at_589_nm": 0.365, "abbe_number": null, "onset_of_direct_absorption_at_1_per_μm_eV": 0.99, "onset_above_band_gap_eV": 0.05, "onset_of_direct_absorption_at_10_per_μm_eV": 1.38, "direct_absorption_at_589_nm_per_μm": 7.3, "efficiency_of_an_ideal_solar_cell_0.5_μm_thick_by_direct_absorption_percent": 29.0}, "structure": {"cell": {"a": 7.4, "b": 4.268, "c": 8.27, "beta": 107.29}, "sites": [["Rb", "1a", 0, 0, 0], ["Rb", "1e", 0.5, 0.5, 0], ["Y", "1f", 0, 0.5, 0.5], ["U", "1g", 0.5, 0, 0.5], ["Se", "2m", 0.2271, 0, 0.6985], ["Se", "2n", 0.2595, 0.5, 0.2989]], "relaxed_in": "r²SCAN+rVV10", "starting_structure": "a calculated one from the Alexandria database"}, "ground_state": {"method": "r²SCAN+rVV10", "program": "dft", "energy_above_hull_meV_per_atom": 4, "magnetic_order": "ferromagnetic", "kind_of_order_is_decided_in_this_method": false}, "notes_on_the_results": {"notes": ["Spin–orbit coupling takes much of r²SCAN+rVV10's gap, so this spectrum, which lacks it, may be far from the real one.", "Every transition is moved up by 0.76 eV, which makes the least direct gap 0.94 eV, as in HSE06. That is also its band gap.", "The transition across r²SCAN+rVV10's least direct gap, at Γ, is weak: its Kane energy 2|p|²/m is 0.02 eV, as a mean over polarisations. The first transition at that point whose mean Kane energy is 1 eV or more lies 2.80 eV higher.", "Some polarisation reaches 1 per μm at 0.97 eV, and at 1.17 eV all of them do, a spread of 0.19 eV. The first polarisation lies along a and the last perpendicular to the ab plane, 87° apart.", "Up to 8 eV, the mean ε₂, smoothed by 0.1 eV, has peaks of 3.7 at 1.4 eV and 5.6 at 4.7 eV.", "Light of 589 nm lies above the direct gap, so the index there is the real part of a complex one, which we haven't tested and which can change fast with the wavelength. The mean index rises by 0.0203 from 656 to 486 nm, for an Abbe number of 51.0, which doesn't count, since the crystal absorbs at or near those wavelengths.", "Sunlight (AM1.5G) offers 51.5 mA/cm² above the band gap of 0.94 eV, of which a film 500 nm thick on a mirror, with no reflection at its front, absorbs 48.6. With only the radiative loss of a perfect absorber with that gap, a film's efficiency would be 29.0%. That is as uncertain as the absorption near the edge.", "The shift exceeds the gap that it corrects, so the strength of the absorption near the edge is uncertain. Where that absorption is strong, the index is uncertain too, even at long wavelengths. In a magnet one shift for all transitions is crude, and those within an ion's own shell, which colour many such crystals, are missing. With uranium, spin–orbit coupling could lower the edge by anything from almost nothing to about 1.2 eV, and no value from this spectrum is corrected for that. If p, d or f levels of uranium form a band edge, spin–orbit coupling mixes them, which can brighten a weak or forbidden transition, though not one that parity forbids, and can shrink the spread between polarisations. r²SCAN+rVV10 misplaces the f levels of uranium, so the transitions from or to them are unreliable.", "The remaining notes are on the crystal's structure and ground state.", "The magnetic order is undecided, since the states that were compared may fill their orbitals differently."]}, "run_times": {"this_property": ["HSE06 single point with band energies, 3 runs (8 atoms, 45 k-points, spin-polarised): from 9.7 min (bands at 9 k-points) to 15 min (bands at 7 k-points) on 16 vCPUs (Intel Xeon), summing to 38 min.", "PBEsol+U single point, 2 runs (8 atoms, 12 k-points, spin-polarised): 13 to 80 s each on 4 vCPUs (Intel Xeon).", "PBEsol+U search for the lowest filling of the orbitals (8 atoms, 12 k-points, spin-polarised, light settings): 95 s on 4 vCPUs (Intel Xeon).", "r²SCAN+rVV10 single point with independent-particle optics, stopped by an error (8 atoms, 168 k-points, 61 empty bands, spin-polarised): 5.7 min on 16 vCPUs (Intel Xeon).", "r²SCAN+rVV10 single point with independent-particle optics, 2 runs (8 atoms, 168 k-points, spin-polarised): 7.7 min (1 k-point for the optics, 29 empty bands) and 12 min (61 empty bands, k·p interpolation between the k-points) on 16 vCPUs (Intel Xeon).", "Together these used 17 vCPU-hours."]}}